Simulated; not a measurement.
{"formula": "C12H22CoO6", "space_group": "P-1", "property": "band gap", "method": {"name": "HSE06, without phonons or spin–orbit coupling", "program": "dft", "known_error": "In our tests on 44 magnetic insulators of 3d metals, HSE06 missed the measured gap, mostly an edge of absorption, by 0.7 eV on average, and was usually too wide."}, "notes": ["Excitations within a partly filled d shell can absorb light far below this gap.", "Coordinates of k are in the reciprocal axes of the conventional cell.", "The remaining notes are on the crystal's structure and ground state.", "r²SCAN+rVV10 can choose the wrong magnetic order, or give one to a crystal that really has none."], "caution": "The crystal's structure or ground state is in some doubt; see the notes after the results.", "structure": {"cell": {"a": 5.243, "b": 7.706, "c": 9.358, "alpha": 105.55, "beta": 91.51, "gamma": 106.12}, "sites": [["Co", "1a", 0, 0, 0], ["H", "2i", 0.0543, 0.7807, 0.2157], ["H", "2i", 0.1145, 0.7157, 0.4562], ["H", "2i", 0.2314, 0.4294, 0.4297], ["H", "2i", 0.4034, 0.8108, 0.2129], ["H", "2i", 0.4067, 0.8312, 0.5855], ["H", "2i", 0.2171, 0.5443, 0.7311], ["H", "2i", 0.3683, 0.4452, 0.845], ["H", "2i", 0.1667, 0.5866, 0.1225], ["H", "2i", 0.2303, 0.966, 0.5241], ["H", "2i", 0.3653, 0.8022, 0.9753], ["H", "2i", 0.4029, 0.3879, 0.6505], ["C", "2i", 0.0472, 0.8359, 0.6853], ["C", "2i", 0.1832, 0.3165, 0.3262], ["C", "2i", 0.2068, 0.7397, 0.1496], ["C", "2i", 0.2061, 0.8348, 0.5535], ["C", "2i", 0.3617, 0.3325, 0.2185], ["C", "2i", 0.3939, 0.4999, 0.7484], ["O", "2i", 0.1353, 0.977, 0.7988], ["O", "2i", 0.1926, 0.7953, 0.0165], ["O", "2i", 0.3376, 0.211, 0.0916]], "relaxed_in": "r²SCAN+rVV10", "starting_structure": "a measured one from the Crystallography Open Database"}, "values": {"band_gap_eV": 3.75, "gap_type": "direct", "valence_top_at": "zone-boundary point k = (0, 0, 0.5)", "conduction_bottom_at": "zone-boundary point k = (0, 0, 0.5)", "least_direct_gap_eV": 3.75}, "ground_state": {"method": "r²SCAN+rVV10", "program": "dft", "energy_above_hull_meV_per_atom": 140, "band_gap_eV": 1.63, "magnetic_order": "ferromagnetic", "kind_of_order_is_decided_in_this_method": false}, "notes_on_the_results": {"notes": ["Both edges belong to the minority spin.", "The valence bands are as high at the zone-boundary point k = (0, 0.5, 0), to within 0.01 eV.", "The remaining notes are on the crystal's structure and ground state.", "Its volume ends 12% smaller and its cell's b ends 10% shorter than in the measured structure from which it began. The calculation leaves out thermal and zero-point expansion.", "The magnetic order is undecided, since the lowest states are too close to rank with confidence."]}, "run_times": {"this_property": ["HSE06 single point with band energies (41 atoms, 24 k-points, bands at 4 k-points, spin-polarised): 64 s on 16 vCPUs (AMD EPYC)."]}}